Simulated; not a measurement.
{"fragment": "BH2", "formula": "BH2", "covered_by": "Cl*, 6 in the cell, or 6.0 a nm²", "face": "Rh(111)", "about": "Part of a network of reactions for the thermal atomic layer deposition of Rh on itself. The slab was cut from the crystal at rev-vdW-DF2's lattice (a = 3.811 Å), and is 6.6 Å thick, with its lowest 50% of atoms held. In rev-vdW-DF2's tests of this slab with Cl, CO and an adatom, a finer k-mesh than the energies' moved an energy of adsorption by up to 0.01 eV (0.6%), a wider cell (where the site was the same) by 0.04 eV (2.1%), and more held layers by 0.06 eV (3.0%), where the percentages are of those energies' mean size. The clean slab has no moment in rev-vdW-DF2, but r²SCAN+rVV10 has a magnetic state that is 3 meV an atom lower, which isn't used.", "method": "Plane-wave PAW DFT in our DFT code. rev-vdW-DF2 made the structures and vibrations, from starts that learned potentials proposed, and r²SCAN+rVV10, optB88-vdW and RPBE are single points on those structures. optB88-vdW is close kin to rev-vdW-DF2, so their agreement shows little. RPBE has no dispersion, so it binds large fragments too weakly, to the slab and to each other. A star marks what is adsorbed. Energies are electronic, with no zero-point energy unless they say so. PET-MAD ran with D3 dispersion. The slab is Rh64, with its lowest 32 atoms held, in a cell of 1.01 nm² by 22.5 Å, with a dipole correction. Its k-mesh is 2×2 shifted for structures and 3×3 shifted for energies, which are extrapolated from a Gaussian smearing of 0.2 eV. Each energy had a search for lower electronic states. rev-vdW-DF2's also tested for a magnet, and the other methods have spin only where it found one. In a bond or a structure the slab's atoms are marked (s) and the layer's (l), and z is from the slab's highest atom under the layer alone. Atoms count as bonded within 1.22 times the sum of their covalent radii plus 0.1 Å, and hollows of different stacking aren't told apart. Wavenumbers are with the slab held still, so by the reduced mass the stretch of a bond to one of its atoms is too low, by up to about half where that atom is much the lighter. The layer is held still too, so the stretch of a heavy atom's bond to one of its light atoms can be several times too low. The layer's copies are spectators, and whatever the equation names is added to them. Every structure has that same count, which stay whole on the slab but are arranged anew, and its energy is taken against the layer alone, as its own search arranged it, which needn't be the lowest way. What is added can squeeze the spectators into the rest of a small cell, which can cost more than on a wide face at this coverage. Only a metal atom that is added, bare or in a complex, may bond to spectators, and not if one of its ligands is their like. Any other bond to one counts as another species, and so as another step. Whether such a layer would form, or last at a process's temperature, isn't tested here.", "the_layer_alone_in_rev-vdW-DF2": {"copies_by_their_bonds": {"Cl to 3 Rh": 4, "Cl to 2 Rh": 2}}, "known_errors": ["Against 9 binding energies of H, O and small molecules on Ru, Rh and Ir, derived from measurements, the mean absolute error was 0.33 eV (29% of the mean size) in rev-vdW-DF2, 0.49 (43%) in r²SCAN+rVV10, 0.33 (29%) in optB88-vdW and 0.29 (25%) in RPBE. In rev-vdW-DF2, all of them were too strong. RPBE's error is mostly that of NH₃ and two alkanes, which it binds too weakly or not at all. In rev-vdW-DF2, 7 differences between them of over 0.2 eV (0.61 on average) were 25% off, and 100% had the right sign. So rev-vdW-DF2 missed our pass mark (0.2 eV and 25%, with differences under 50% off and 85% right in sign). Trends between faces are barely tested. No measured case had a halogen, a precursor or a large ligand, or was on Mo or a compound.", "That check is of clean faces. Among spectators only two values were checked, water's binding among O on Ru and CO's barrier to burning among O on Rh (with 0.44 of a layer, against the measured 0.5), and the mean absolute error was 0.18 eV (20% of the mean size) in rev-vdW-DF2, 0.33 (37%) in r²SCAN+rVV10, 0.18 (21%) in optB88-vdW and 0.27 (30%) in RPBE. These are too few for a pass.", "A lower arrangement may exist. A fragment that is no step's reactant has seldom had such a start.", "Of 161 random states and tops on covered faces, a search twice as long from another seed found one lower by over 0.1 eV for 29 (18%), by 1.12 eV at most, and only a higher one for 25. It found one for 1 of the 2 that had none.", "In 14 random cases with no spin in the narrower cells, VASP's r²SCAN+rVV10 gave the saddles' heights over their two ends within 0.008 eV of this program's on average (1.0% of their mean size), and 0.04 eV at worst."], "search": "The learned potential PET-MAD relaxed 72 starts, and then 32 changes to the lowest. One more had DFT's state on the clean face, held while the spectators settled. Some were set aside, as it bonded to a spectator (14 starts). Another learned potential relaxed the lowest again. DFT relaxed 4 of the proposed structures.", "reaction": "BH3(g) → BH2* + 0.5 H2(g)", "its_energy_eV": {"covered": {"rev-vdW-DF2": -2.01, "r²SCAN+rVV10": -2.21, "optB88-vdW": -1.85, "RPBE": -1.46, "range": "0.75 eV, 40% of their mean size (0.36 eV without RPBE)", "signs": "agree"}, "clean": {"rev-vdW-DF2": -2.29, "r²SCAN+rVV10": -2.53, "optB88-vdW": -2.11, "RPBE": -1.83}}, "rise_from_the_clean_face_eV": {"rev-vdW-DF2": 0.28, "r²SCAN+rVV10": 0.32, "optB88-vdW": 0.26, "RPBE": 0.37, "range": "0.11 eV, 36% of their mean size (0.06 eV without RPBE)", "signs": "agree"}, "in_rev-vdW-DF2": {"bonded": "B to 3 Rh; H to 1 Rh", "bonded_on_the_clean_face": "B to 3 Rh; H to 1 Rh", "bonds_to_the_slab_Å": {"B1–Rh(s)": [2.08, 2.1, 2.13], "H2–Rh(s)": [1.63]}, "own_bonds_Å": {"B1–H2": 1.49, "B1–H3": 1.2}, "bader_charge_e": 0.18, "bader_charges_e": {"B1": 0.87, "H2": -0.16, "H3": -0.54}, "work_function_eV": {"the_layer_alone": 5.45, "with_it": 5.49}, "wavenumbers_cm-1": "320 349 425 510 624 685 933 1855 2541", "to_the_nearest_spectators_Å": ["B1–Cl(l) 3.13", "H2–Cl(l) 3.21", "B1–Cl(l) 3.28"], "structure_Å": "B1 0.00 0.00 1.47; H2 1.29 -0.71 1.66; H3 -0.27 0.12 2.63; Rh(s) -1.40 -0.69 0.07; Rh(s) 1.30 -0.73 0.02; Rh(s) -0.03 1.65 0.11; Cl(l) 0.65 3.01 2.02; Cl(l) 4.05 0.92 1.85; Cl(l) -2.91 -1.46 1.86"}, "run_times": ["a search for a fragment's layers with the learned potential PET-MAD (80 atoms): 1,320 s on 16 vCPUs (AMD EPYC).", "anneals by molecular dynamics, and relaxations with a learned potential, and not DFT (70 atoms): 82 s on one shared H100.", "relaxations with a learned potential, and not DFT, 2 runs (70 to 73 atoms): 1 to 2 s each on one shared H100.", "rev-vdW-DF2 relaxation of a slab in our DFT code, 8 runs (70 to 73 atoms): 43 to 252 s each on 16 vCPUs (AMD EPYC, Intel Xeon).", "rev-vdW-DF2 single point on a slab in our DFT code, with a search for lower electronic states, 3 runs (70 to 73 atoms): 22 to 206 s each on 16 vCPUs (AMD EPYC).", "a search for a fragment's poses with the learned potential PET-MAD (67 atoms): 87 s on 16 vCPUs (AMD EPYC).", "a search for a fragment's poses among spectators with the learned potential PET-MAD (73 atoms): 270 s on 16 vCPUs (AMD EPYC).", "a search for spectators' places around a held fragment with the learned potential PET-MAD (73 atoms): 122 s on 16 vCPUs (AMD EPYC).", "r²SCAN+rVV10 single point on a slab in our DFT code, with a search for lower electronic states, 2 runs (70 to 73 atoms): 106 to 220 s each on 16 vCPUs (AMD EPYC, Intel Xeon).", "optB88-vdW single point on a slab in our DFT code, with a search for lower electronic states, 2 runs (70 to 73 atoms): 40 to 127 s each on 16 vCPUs (AMD EPYC).", "RPBE single point on a slab in our DFT code, with a search for lower electronic states, 2 runs (70 to 73 atoms): 27 to 37 s each on 16 vCPUs (AMD EPYC).", "rev-vdW-DF2 force constants of an adsorbate by finite differences in our DFT code (73 atoms): 319 s on 16 vCPUs (AMD EPYC)."]}